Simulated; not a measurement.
{"formula": "Ta2O5", "space_group": "C2/c", "property": "point defect", "of": {"defect": "Na on Ta's site"}, "method": {"name": "HSE06 supercell at one k-point, with the atoms relaxed from where r²SCAN left them after a search in PBEsol, and corrected for its size, with r²SCAN's changes of energy in a larger supercell of 168 atoms", "program": "VASP 6.6.1, with our DFT code for the band gap and the permittivities, and pydefect 0.10.1 for the correction", "known_error": "This sort of defect wasn't checked systematically, but donors' levels deeper than 0.1 eV were 0.3 eV from measured ones on average, and anion vacancies' 0.5 eV; those tests had no larger supercell and no relaxation in the hybrid. This method failed a later check on impurities of many sorts, though it would have passed without the cases in Ge. It missed 11 of 52 measured levels, and we allowed at most a fifth. With each missed one put at a band edge, it was off by 17% of the gap on average, and a guess of mid-gap by 24%. That leaves out 54 more, which it hadn't settled or hadn't been run for. Of the 33 in hosts other than Ge it missed 2, and was off by 9%, against that guess's 24%."}, "notes": ["Charges from +4 to −4 were calculated, in a supercell of 70 atoms whose images lie 9.7 Å apart. There, at one mean-value k-point, away from Γ, VASP relaxed 114 defect structures with PBEsol, and then, with r²SCAN, the best at each charge that the defect held. A relaxation stops, often at its first step in the second functional, once it is predicted to gain under 4 meV more in the first or 8 meV in the second, and that gain is counted. One that runs out of steps may have up to 50 meV left. The size correction (after Kumagai and Oba) uses a static permittivity of 20 to 47 by axis.", "This Na has no valence electron left to give once the defect's charge is −4, so at 0 and +2 the further holes are on the host's atoms. Only the nearest neighbours are listed, so longer bonds may be left out.", "In such a compound of Ta, HSE06's gap may be too wide as well as too narrow, and the levels' depths err with it.", "The remaining notes are on the crystal's structure and ground state.", "In a wide-gap oxide of Ti, V, Nb, Ta, Mo or W, the gap in r²SCAN is typically 0 to 15% below the measured edge of absorption, by our tests."], "caution": "Some of these results are doubtful; see the notes after them.", "values": {"host_band_gap_eV": 4.7, "stable_charges": null, "transition_levels": [{"charges": "+4/+3", "above_valence_band_eV": null, "below_conduction_band_eV": null}, {"charges": "+3/+2", "above_valence_band_eV": null, "below_conduction_band_eV": null}, {"charges": "+2/+1", "above_valence_band_eV": null, "below_conduction_band_eV": null}, {"charges": "+1/0", "above_valence_band_eV": null, "below_conduction_band_eV": null}, {"charges": "0/-1", "above_valence_band_eV": 1.81, "below_conduction_band_eV": 2.89}, {"charges": "-1/-4", "above_valence_band_eV": null, "below_conduction_band_eV": null}]}, "structure": {"cell": {"a": 12.82, "b": 4.867, "c": 5.534, "beta": 103.83}, "sites": [["Ta", "8f", 0.1403, 0.2463, 0.2653], ["O", "4e", 0, 0.1032, 0.25], ["O", "8f", 0.1103, 0.4452, 0.975], ["O", "8f", 0.2049, 0.0707, 0.6276]], "relaxed_in": "r²SCAN", "starting_structure": "a calculated one from the Open Quantum Materials Database"}, "ground_state": {"method": "r²SCAN", "program": "our DFT code", "energy_above_hull_meV_per_atom": 0, "magnetic_order": "none"}, "notes_on_the_results": {"notes": ["VASP then relaxed the perfect cell and ten of the defect's structures in HSE06, on the same lattice. The perfect cell's atoms moved by up to 0.04 Å, which gained 0.08 eV, and the defect's structures were given the same moves beforehand. The valence-band top is the perfect cell's highest level, moved by r²SCAN's step from its k-point to the true top. The gap of 4.70 eV is HSE06's by our DFT code on r²SCAN's structure, plus the 0.01 eV by which relaxing widened it at the cell's k-point. These values leave out spin–orbit coupling, which narrows the ground state's gap by 0.04 eV.", "The study in r²SCAN has these doubts. At a charge of +1, but for the move of the valence-band top to HSE06's, holes are bound hardly more deeply than in the perfect crystal, if at all, and may lie on the host. So that charge isn't counted. The closed shell at a charge of +2 came out unstable beside a stable open one, from whose structure it wasn't started. So a lower form or spin of it may have been missed, and its energy and levels aren't settled. The closed shell at a charge of −2 came out unstable beside a stable open one, from whose structure it wasn't started. So a lower form or spin of it may have been missed, and its energy and levels aren't settled. Whether a charge more positive than 0 is stable isn't known, since that turns on an energy that this method can't give. The hybrid started only from its structures, so a level beside a charge of +2, +1 and −2 isn't settled here either.", "With r²SCAN, VASP also relaxed the states that are stable or nearly so in a larger supercell, of 168 atoms whose images lie 12.8 Å apart, and corrected them likewise. That changed their energies by +0.81 eV at +4, +0.52 eV at +3, +0.29 eV at +2, +0.22 eV at +1, +0.09 eV at 0, +0.03 eV at −1, +0.08 eV at −2, +0.18 eV at −3 and +0.31 eV at −4. HSE06 wasn't run in that cell, and its energies at those charges are given the same changes. A still larger cell might move a level by up to as much again, either way.", "As the Fermi level rises through the gap, the defect's charge seems to go from +4 to +3, then +2, then +1, then 0, then −1, then −4. (+4/+3) isn't settled, and came out 0.55 eV above the valence-band top and 4.15 eV below the conduction-band bottom. (+3/+2) isn't settled, and came out 0.65 eV above the valence-band top and 4.05 eV below the conduction-band bottom. (+2/+1) isn't settled, and came out 1.10 eV above the valence-band top and 3.60 eV below the conduction-band bottom. (+1/0) isn't settled, and came out 1.24 eV above the valence-band top and 3.46 eV below the conduction-band bottom. (0/−1) lies 1.81 eV above the valence-band top and 2.89 eV below the conduction-band bottom. (−1/−4) isn't settled, and came out 1.87 eV above the valence-band top and 2.83 eV below the conduction-band bottom. It takes more than one electron at once (negative U), and there the charge −2 lies 0.40 eV higher and −3 lies 0.07 eV higher.", "Counting from the valence-band top, the study from r²SCAN's energies, in HSE06's gap of 4.69 eV on r²SCAN's structure, has (+4/+3) at 0.37 eV; (+3/+1) at 0.75 eV; (+1/0) at 1.23 eV; (0/−1) at 1.69 eV; (−1/−4) at 1.72 eV. Not all of that study's levels are settled.", "At a charge of −4, it has 6 O at 2.12 to 2.35 Å, where Ta had 6 O at 1.83 to 2.15 Å. At a charge of −1, with one unpaired electron and 70% of the atoms' spin on one O, it has 6 O at 2.15 to 2.20 Å, where Ta had 6 O at 1.83 to 2.15 Å, and lies 0.3 Å off the site, and one O atom has moved 1.5 Å off its site, and two O have formed a bond of 1.34 Å. At a charge of 0, it has 6 O at 2.15 to 2.31 Å, where Ta had 6 O at 1.83 to 2.15 Å, and one O atom has moved 1.9 Å off its site, and two O have formed a bond of 1.41 Å. At a charge of +1, with one unpaired electron and 75% of the atoms' spin on two O, it has 6 O at 2.15 to 2.42 Å, where Ta had 6 O at 1.83 to 2.15 Å, and lies 0.3 Å off the site, and one O atom has moved 1.7 Å off its site, and two O have formed a bond of 1.31 Å. At a charge of +2, it has 5 O at 2.04 to 2.31 Å, where Ta had 6 O at 1.83 to 2.15 Å (of which 1 O is now 2.52 Å away), and lies 0.4 Å off the site, and one O atom has moved 1.6 Å off its site, and two O have formed a bond of 1.37 Å.", "At a charge of −2 it can rearrange, but the best such structure that was found misses being stable by 0.40 eV where it comes nearest: it has 6 O at 2.10 to 2.33 Å, where Ta had 6 O at 1.83 to 2.15 Å, and lies 0.3 Å off the site, and one O atom has moved 0.8 Å off its site, and two O have formed a bond of 1.45 Å.", "The defect's own relaxation in HSE06 gained 0.16 eV at +4, 0.12 eV at +3, 1.45 eV at +2, 0.08 eV at +1, 0.10 eV at 0, 0.05 eV at −1, 0.03 eV at −2, 0.04 eV at −3 and 0.02 eV at −4.", "The following capture's numbers are only for information, and aren't settled, since one of its two states isn't counted as stable. At a charge of −1 the defect can capture an electron from the conduction-band bottom, which frees 2.43 eV. The atoms then move, by 12.7 amu^½ Å in mass-weighted distance, and give 2.10 eV to phonons, so the emission peaks at 0.33 eV. Of that relaxation, 0.33 eV is the correction for the cell's size, mostly for the ions' polarisation beyond it. The motion and its forces are only those within the cell. By the forces that set off that motion, the phonons' mean energy is 53 meV, and so the Huang–Rhys factor is 40. That makes the band 0.79 eV wide at half its height in the cold, and 0.89 eV at 300 K. The two states' parabolas cross 0.01 eV up, which is the classical barrier to capture without light. Any error in HSE06's gap passes into these energies. This capture is at the level (−1/−2), 2.27 eV above the valence-band top and 2.43 eV below the conduction-band bottom. That isn't among the levels above, since the state at a charge of −2 misses being stable by 0.40 eV where it comes nearest. In that state, it has 6 O at 2.10 to 2.33 Å, where Ta had 6 O at 1.83 to 2.15 Å, and lies 0.3 Å off the site, and one O atom has moved 0.8 Å off its site, and two O have formed a bond of 1.45 Å.", "This defect has no settled list of stable charges in r²SCAN, HSE06 or DD-RSH-CAM, so the functionals aren't compared on those, or on whether it has donor or acceptor levels. The one level that can be compared is (0/−1): r²SCAN, HSE06 and DD-RSH-CAM put it 36%, 39% and 40% of the way up their gaps, and differ by 4% of the gap. Levels that aren't settled in r²SCAN, HSE06 or DD-RSH-CAM are left out of this comparison, and the functionals may differ more on those. These results aren't independent: each hybrid starts from r²SCAN's structures and spins and tries no other charge, and r²SCAN takes HSE06's band edges.", "Across a series of dopants on Ta's site in this crystal, r²SCAN, HSE06 and DD-RSH-CAM mostly agree on the trend of the levels that all three give as values. Among 12 dopants, 37 pairs of those levels have the same charges and lie at least 5% of the gap apart in some functional, and all three put 31 of these pairs in the same order. That leaves out any level that one of them doesn't settle, on which they may agree less. On whether a dopant can turn positive, negative, both or neither anywhere in the gap, they agree for 11 of the 12 whose stable charges all three give."]}, "run_times": {"this_property": ["Our DFT code, r²SCAN single point (14 atoms, 60 k-points): 4 s on 4 vCPUs (AMD EPYC).", "Our DFT code, HSE06 single point with band energies (14 atoms, 36 k-points, bands at 7 k-points): 61 s on 16 vCPUs (AMD EPYC).", "Our DFT code, r²SCAN single point with band energies (14 atoms, 120 k-points, bands at 4 k-points): 8 s on 4 vCPUs (AMD EPYC).", "Our DFT code, r²SCAN DFPT Γ-point phonons, permittivity and Born charges with their ground state (14 atoms, 60 k-points, further k-points of its own for the field's response): 23 s on 16 vCPUs (AMD EPYC).", "pydefect, finite-size charge corrections, 126 runs: 2 to 5 s each on 4 vCPUs, summing to 4.8 min.", "Its runs, timed or not, include those on the perfect crystal, and the semilocal search for the defect's structures."]}}